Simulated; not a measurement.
{"formula": "Bi", "space_group": "R-3m", "property": "sound speeds, the Debye temperature, and rough estimates of the thermal conductivity", "method": {"name": "Christoffel's equation for sound, starting from the crystal as relaxed in revTPSS", "program": "VASP 6.6.1", "in_general": "The elastic constants, from strained cells in the ground state's own method, give the speeds and the Debye temperature. Cahill's model gives the conductivity of a glass, and Slack's formula a rough one for the crystal, with no scattering calculated and the anharmonicity guessed from Poisson's ratio. In our test on 51 measured crystals, with r²SCAN's elastic constants, Slack's was typically off by a factor of 2.6, either way. The ground state's own program gives the stresses. Our own scripts fit the elastic constants to them, and apply the published formulas."}, "structure": {"cell": {"a": 4.543, "c": 11.672}, "sites": [["Bi", "6c", 0, 0, 0.2362]], "relaxed_in": "revTPSS", "starting_structure": "a measured one from the Crystallography Open Database"}, "values": {"longitudinal_sound_speed_of_a_polycrystal_in_km/s": null, "shear_sound_speed_of_a_polycrystal_in_km/s": null, "Debye_mean_of_the_sound_speeds_in_km/s": null, "highest_sound_speed_in_any_direction_in_km/s": null, "lowest_sound_speed_in_any_direction_in_km/s": null, "acoustic_impedance_of_a_polycrystal_in_MRayl": null, "Debye_temperature_from_the_elastic_constants_in_K": null, "least_lattice_thermal_conductivity_at_300_K_by_Cahill's_model_in_W/(m_K)": null, "lattice_thermal_conductivity_at_300_K_by_Slack's_formula_in_W/(m_K)": null}, "notes_on_the_results": {"notes": ["Sound, from the elastic constants by VASP's revTPSS: not settled. The energy jumps in a strained cell, as it does where the electrons end in another state, so the stresses give no reliable elastic constants."]}, "run_times": {"this_calculation": ["The learned potential PET-OMat, finite-difference Hessian to precondition DFT's relaxation, 4 runs (2 atoms): 11 to 12 s each on 4 vCPUs (AMD EPYC), summing to 45 s.", "VASP, revTPSS relaxation in a fixed cell for the elastic constants, 4 runs (2 atoms, 18×18×18 k-mesh): from 7.0 min (2 steps) to 15 min (3 steps) on 32 vCPUs (AMD EPYC), summing to 41 min.", "Together these used 22 vCPU-hours."]}}